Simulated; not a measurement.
{"title": "HF replacing OH on (*Si)₂(*SiH)Si(OH), with H₂O as the proton's relay, on Si(100)-(2×1), with one OH and one H on each dimer, and every OH on the same side of the row", "sort": "exchange of an end group", "process": "chemical etching, by neutral molecules or atoms in a vacuum, with no ions, light or solvent", "equation": "(*Si)₂(*SiH)Si(OH) + HF(g) + H₂O(g) → (*Si)₂(*SiH)SiF + H₂O(g) + H₂O(g)", "notation": "A star marks an atom that is bound to the rest of the solid, a dot a dangling bond, and (g) one molecule or atom in the gas.", "surface": "Si(100)-(2×1), with one OH and one H on each dimer, and every OH on the same side of the row.", "molecules": ["HF, hydrogen fluoride", "H₂O, water"], "series": [{"series": "A molecule breaks one of a surface atom's bonds (the etchant: HF; the surface: Si(100)-(2×1), with one OH and one H on each dimer, and every OH on the same side of the row; the site: 1; the bond: to OH; the atom's end groups: (OH); the atom's bonds to the solid: 3)", "what_changes": "the proton's relay", "here": "H₂O"}, {"series": "A molecule breaks one of a surface atom's bonds (the etchant: HF; the proton's relay: H₂O; the atom's end groups: (OH); the atom's bonds to the solid: 3; the kind of bond: an end group's)", "what_changes": "the surface and its site", "here": "Si(100)-(2×1), with one OH and one H on each dimer, and every OH on the same side of the row; site 1; (*Si)₂(*SiH)Si(OH); bond to OH"}], "method": {"slab": "The slab was cut from the bulk crystal, with 7 atomic layers and an H-capped back. The lowest 2 layers and their H are held. The best arrangements from annealing with the learned potential PET-MAD-S were at most 0.01 eV lower in DFT. For this record DFT relaxed all but the 32 held atoms of the slab's 84 (Si₅₆H₂₄O₄), in a periodic cell of 10.87 by 10.87 Å at 90° (1.18 nm²) that is 27.5 Å high.", "dft": "Plane-wave PAW DFT, with a cutoff of 570 eV (around which the plane waves fade out), a 2×2 mesh of k-points shifted from Γ by 0.5 and 0.5 of a step, Gaussian smearing of 0.01 eV and a dipole correction. Each gas is one molecule in a box, at the same cutoff. Structures were converged on r²SCAN+rVV10's own forces, to 0.03 eV/Å unless a doubt says otherwise, by our optimiser, in which a learned potential only chooses the next point. Each energy is then a single point with a search for lower electronic states, magnetic ones included. The values in HSE06-D3(BJ), rev-vdW-DF2, RPBE and ωB97M-V are such single points on r²SCAN+rVV10's structures, and not those methods' own minima or saddles. RPBE has no dispersion term, so can put a state that dispersion binds, as it does a large adsorbed molecule, far too high.", "search": "Paths were searched with the potential PET-MAD (PET-MAD-S 1.6, learned from r²SCAN without spin), with D3(BJ) added. From 1 choice of reacting atoms it relaxed 179 poses with the bonds half made, tried to climb from 26 of them to saddles, and drove the bonds from 16 other starts, and found 41 paths, repeats included. 7 of the lowest paths were then tried in DFT. The record gives one that runs downhill from the gas if there is one, and otherwise the lowest, preferring those without side reactions. Each saddle has a negative curvature in DFT, and was followed down on both sides. A lower path, or another reaction altogether, may exist. Any barrier between the gas and the path's start wasn't searched for in DFT. Beside those counts, a second search from 40 new starts, with another learned potential, offered DFT two further paths. The lowest product was also sought by a second search, from new starts. Adsorbed forms were then sought again, by 236 relaxations on PET-MAD, this time also keeping those in which a proton passes to a base. DFT relaxed none of the new forms.", "clusters": "A value “on a cluster” is the slab's in ωB97M-V, plus the named method's less ωB97M-V's on H13FO2Si4, which is cut from each structure around the reacting atoms, with H on its 8 cut bonds. A gas is its own cluster. Those runs are the DFT code's, all-electron and scalar-relativistic, with the functionals in x2c-TZVPPall with added diffuse functions, and with no counterpoise correction. CCSD(T) is on restricted Hartree–Fock orbitals, with a frozen core and frozen natural orbitals, in x2c-TZVPPall, and MP2 adds the step to x2c-QZVPPall with diffuse functions, without extrapolating. Whatever the cluster leaves out, such as most of a molecule's binding by dispersion, stays the hybrid's. As a test of the cut, the change from r²SCAN+rVV10 to ωB97M-V in the barrier differs by 0.04 eV between cluster and slab, or 6% of that value.", "zero_point_terms": "They are harmonic, from the vibrations of 12 atoms at and around the reacting bonds, with all the others held.", "warnings": "The optimiser's points go through the program's interface for dynamics, which can warn of a trajectory's energy whenever the search jumps to an unrelated structure. A real change of electronic state at a given structure shows against its single point, and is then listed as a doubt."}, "known_errors": ["Where 17 saddles from the same search were set against experiments, mostly for small molecules on silicon and metals, r²SCAN+rVV10's energy from the gas was off by 0.38 eV on average (70% of their mean size), and too low in 16. Against seven measured activation energies of eliminations from silanes, halodisilanes and germanes in the gas, r²SCAN+rVV10 with zero-point terms was off by 0.18 eV on average (8%), and missed our mark on the changes between like reactions (0.28 eV off, or about 100% of their mean size). On those molecules ωB97M-V (7%) and CCSD(T) (5%) met our marks. The highest step of one atom's removal didn't predict the measured activation energies of eight whole etches of Si and SiO₂, and missed our mark. Three of those, all by halogens or their atoms, had a stage for which no path to a stable product was found, and the other five were off by 0.8 eV on average (about 80%).", "In a random 44 steps with a whole barrier, a harder search from another seed moved that by a mean 0.04 eV (3%), and lowered no highest saddle by over 0.05 eV, but in two it found only a barrier 0.3 or 0.5 eV (5 or 48%) higher. Of eight with a partial or stray path, it lowered one by 1.05 eV (75% of those barriers' mean). Of 11 with no barrier, it gave a saddle in one. ", "Energies are electronic ones, extrapolated to no smearing, with no zero-point, thermal or entropy terms and no spin–orbit coupling. They hold for this slab and coverage, and the slab's size wasn't varied for this case.", "A lower adsorbed form may still lie nearby. "], "doubts": ["Some of these results are doubtful; see the notes after them."], "reacting_bonds": {"mechanism_searched": "The reacting Si atom gains F, and the O atom from which it parts gains H. The proton goes by way of H₂O, which takes it and gives up one of its own.", "site_and_mechanism": "by a relay", "bonds_to_form": ["Si49–F85", "O87–H86", "O73–H88"], "bonds_to_break": ["F85–H86", "O87–H88", "Si49–O73"]}, "outcome": "Two saddles were found on the path. The step's largest rise is from the adsorbed complex to the products apart.", "values": [{"quantity": "barrier", "definition": "The energy of saddle 1 less that of the adsorbed complex. It's the path's largest rise from a minimum to a later saddle. The path itself starts 0.50 eV above the latter, and no barrier between those two was calculated.", "eV": {"r²SCAN+rVV10": 0.72, "CCSD(T) on a cluster": 0.91, "HSE06-D3(BJ)": 0.84, "rev-vdW-DF2": 0.73, "RPBE": 0.92, "ωB97M-V": 0.78}, "agreement": "The slab's 4 methods with dispersion span 0.12 eV, or 17% of r²SCAN+rVV10's value.", "zero_point_term_to_add_eV": {"r²SCAN+rVV10": -0.01}}, {"quantity": "saddle's energy from the gas", "definition": "The energy of saddle 1 less that of the reactants apart. It's negative where the saddle lies below the gas's level.", "eV": {"r²SCAN+rVV10": -0.77, "CCSD(T) on a cluster": -0.43, "HSE06-D3(BJ)": -0.57, "rev-vdW-DF2": -0.68, "RPBE": 0.21, "ωB97M-V": -0.59}, "agreement": "The slab's 4 methods with dispersion agree on the sign, and span 0.20 eV, or 26% of r²SCAN+rVV10's value. RPBE, without dispersion, has the opposite sign to r²SCAN+rVV10.", "zero_point_term_to_add_eV": {"r²SCAN+rVV10": 0.18}}, {"quantity": "reverse barrier", "definition": "The energy of saddle 1 less that of the path's end. It's the largest such rise on the way back from the path's end.", "eV": {"r²SCAN+rVV10": 0.41, "CCSD(T) on a cluster": 0.64, "HSE06-D3(BJ)": 0.46, "rev-vdW-DF2": 0.37, "RPBE": 0.7, "ωB97M-V": 0.53}, "agreement": "The slab's 4 methods with dispersion span 0.16 eV, or 39% of r²SCAN+rVV10's value.", "zero_point_term_to_add_eV": {"r²SCAN+rVV10": -0.02}}, {"quantity": "largest rise", "definition": "Each method's own largest rise from one state to a later one, between the reactants and the products, among the states that it calculated. In r²SCAN+rVV10 it's from the adsorbed complex to the products apart.", "eV": {"r²SCAN+rVV10": 1.14, "CCSD(T) on a cluster": 1.03, "HSE06-D3(BJ)": 1.11, "rev-vdW-DF2": 1.09, "RPBE": 0.92, "ωB97M-V": 1.04}, "agreement": "The slab's 4 methods with dispersion span 0.10 eV, or 9% of r²SCAN+rVV10's value.", "zero_point_term_to_add_eV": {"r²SCAN+rVV10": -0.17}}, {"quantity": "adsorption energy", "definition": "The energy of the adsorbed complex less that of the reactants apart. It's negative where the gas binds, before it reacts. Only places near the reacting sites were searched.", "eV": {"r²SCAN+rVV10": -1.49, "CCSD(T) on a cluster": -1.34, "HSE06-D3(BJ)": -1.41, "rev-vdW-DF2": -1.41, "RPBE": -0.72, "ωB97M-V": -1.37}, "agreement": "The slab's 4 methods with dispersion agree on the sign, and span 0.12 eV, or 8% of r²SCAN+rVV10's value. RPBE, without dispersion, has the same sign as r²SCAN+rVV10.", "zero_point_term_to_add_eV": {"r²SCAN+rVV10": 0.19}}, {"quantity": "reaction energy", "definition": "The energy of the products apart less that of the reactants apart. It's negative where the step releases energy. The surface after was relaxed from this path's end, and may not be in its lowest form.", "eV": {"r²SCAN+rVV10": -0.35, "CCSD(T) on a cluster": -0.31, "HSE06-D3(BJ)": -0.3, "rev-vdW-DF2": -0.33, "RPBE": -0.39, "ωB97M-V": -0.33}, "agreement": "The slab's 4 methods with dispersion agree on the sign, and span 0.05 eV, or 14% of r²SCAN+rVV10's value. RPBE, without dispersion, has the same sign as r²SCAN+rVV10.", "zero_point_term_to_add_eV": {"r²SCAN+rVV10": 0.02}}, {"quantity": "reaction energy before anything leaves", "definition": "The energy of the path's end less that of the reactants apart.", "eV": {"r²SCAN+rVV10": -1.19, "CCSD(T) on a cluster": -1.07, "HSE06-D3(BJ)": -1.03, "rev-vdW-DF2": -1.06, "RPBE": -0.49, "ωB97M-V": -1.13}, "agreement": "The slab's 4 methods with dispersion agree on the sign, and span 0.16 eV, or 13% of r²SCAN+rVV10's value. RPBE, without dispersion, has the same sign as r²SCAN+rVV10.", "zero_point_term_to_add_eV": {"r²SCAN+rVV10": 0.2}}, {"quantity": "desorption energy of what leaves", "definition": "The energy of the products apart less that of the path's end. It includes the surface's relaxation afterwards, and no barrier to it was searched for.", "eV": {"r²SCAN+rVV10": 0.84, "CCSD(T) on a cluster": 0.76, "HSE06-D3(BJ)": 0.73, "rev-vdW-DF2": 0.73, "RPBE": 0.1, "ωB97M-V": 0.8}, "agreement": "The slab's 4 methods with dispersion agree on the sign, and span 0.11 eV, or 13% of r²SCAN+rVV10's value. RPBE, without dispersion, has the same sign as r²SCAN+rVV10.", "zero_point_term_to_add_eV": {"r²SCAN+rVV10": -0.18}}], "rate_constants": {"about": "log₁₀ of rates in s⁻¹ over one saddle at one site, by harmonic transition-state theory. Each takes its method's energies, and r²SCAN+rVV10's quantum vibrations of the atoms that the zero-point terms cover, with those under 50 cm⁻¹ raised to that. The spread is that of the methods with dispersion. It isn't the whole error, since tunnelling, other paths, anharmonic motion and the other atoms' entropy are left out. None is given where a barrier is too low for the theory, or from a molecule that the method binds by under 3kT. They haven't been checked against measurements, and aren't rates of growth or etching.", "tables": [{"of": "From the adsorbed complex over saddle 1. The molecule can desorb instead, so this doesn't rank gases by how readily they react. The products lie above this saddle, so the whole step can be far slower.", "rates": [{"celsius": 25, "log10_per_second": {"r²SCAN+rVV10": -0.2, "CCSD(T) on a cluster": -3.4, "HSE06-D3(BJ)": -2.3, "rev-vdW-DF2": -0.3, "RPBE": -3.7, "ωB97M-V": -1.2}, "spread_in_decades": 3.2}, {"celsius": 250, "log10_per_second": {"r²SCAN+rVV10": 4.8, "CCSD(T) on a cluster": 3.0, "HSE06-D3(BJ)": 3.6, "rev-vdW-DF2": 4.7, "RPBE": 2.8, "ωB97M-V": 4.2}, "spread_in_decades": 1.8}, {"celsius": 600, "log10_per_second": {"r²SCAN+rVV10": 7.3, "CCSD(T) on a cluster": 6.3, "HSE06-D3(BJ)": 6.6, "rev-vdW-DF2": 7.3, "RPBE": 6.2, "ωB97M-V": 7.0}, "spread_in_decades": 1.0}]}, {"of": "Backwards from the path's end over saddle 1. The molecule can desorb instead, so this doesn't rank gases by how readily they react.", "rates": [{"celsius": 25, "log10_per_second": {"r²SCAN+rVV10": 4.5, "CCSD(T) on a cluster": 0.7, "HSE06-D3(BJ)": 3.7, "rev-vdW-DF2": 5.2, "RPBE": null, "ωB97M-V": 2.5}, "spread_in_decades": 4.5}, {"celsius": 250, "log10_per_second": {"r²SCAN+rVV10": 6.9, "CCSD(T) on a cluster": 4.8, "HSE06-D3(BJ)": 6.5, "rev-vdW-DF2": 7.3, "RPBE": null, "ωB97M-V": 5.7}, "spread_in_decades": 2.5}, {"celsius": 600, "log10_per_second": {"r²SCAN+rVV10": 8.1, "CCSD(T) on a cluster": 6.8, "HSE06-D3(BJ)": 7.8, "rev-vdW-DF2": 8.3, "RPBE": null, "ωB97M-V": 7.4}, "spread_in_decades": 1.5}]}]}, "notes": ["A separate search over sites and conformers found no product of this equation alone that lies more than 0.05 eV below this path's."], "states": {"about": "All of these are r²SCAN+rVV10's, unless a key names another method. An atom's number is its place in the cell, and a bonded neighbour is any atom within about 1.3 times the sum of the covalent radii, which at a saddle can be a mere contact. Energies count from the surface before the step, with any arriving gas far away. An imaginary wavenumber is from DFT's curvature along a direction that the optimiser's model gave, so its size is a lower limit. Stiff vibrations are the harmonic ones above 1300 cm⁻¹, of the atoms around the reacting bonds alone. Bader's charges are left out where their basins were doubtful, and on a slab with covalent bonds between like atoms, where their signs can mislead. Löwdin's are on another scale, and are too positive by the electrons that their orbitals miss, as their mean shows. A slab's gap and edges are those of the whole thin slab at its k-points, surface states and underside included, so they aren't the material's own. Those points omit Γ, so they can overstate even the slab's gap, and serve only to compare states. Where a molecule has no bound empty level, its LUMO is a state of its box. The dipole is the whole cell's, and is positive where its positive end is on top.", "in_order": [{"state": "the surface before the step", "is": "a minimum", "lengths_Å": {"Si49–O73": 1.67}, "stiff_vibrations_per_cm": [2147, 3815], "bonded_neighbours_Å": {"Si49": "O73 1.67, Si48 2.35, Si41 2.36, Si52 2.42", "O73": "H74 0.96, Si49 1.67"}, "loewdin_charges_e": {"Si49": 0.62, "O73": -0.75, "mean of all atoms": 0.04}, "gap_eV": {"r²SCAN+rVV10": 1.54, "HSE06-D3(BJ)": 1.99}, "band_edges_from_the_vacuum_eV": {"r²SCAN+rVV10": {"highest_filled": -4.92, "lowest_empty": -3.38}, "HSE06-D3(BJ)": {"highest_filled": -5.22, "lowest_empty": -3.23}}, "dipole_e_Å": 0.22}, {"state": "the first arriving gas", "is": "a molecule of HF", "lengths_Å": {"F85–H86": 0.92}, "stiff_vibrations_per_cm": [4095], "bonded_neighbours_Å": {"F85": "H86 0.92", "H86": "F85 0.92"}, "loewdin_charges_e": {"F85": -0.46, "H86": 0.53, "mean of all atoms": 0.04}, "homo_lumo_gap_eV": {"r²SCAN+rVV10": 9.73, "HSE06-D3(BJ)": 10.74}}, {"state": "the second arriving gas", "is": "a molecule of H₂O", "lengths_Å": {"O87–H88": 0.96}, "stiff_vibrations_per_cm": [1643, 3811, 3912], "bonded_neighbours_Å": {"O87": "H88 0.96, H89 0.96", "H88": "O87 0.96"}, "loewdin_charges_e": {"O87": -0.73, "H88": 0.43, "mean of all atoms": 0.04}, "homo_lumo_gap_eV": {"r²SCAN+rVV10": 7.22, "HSE06-D3(BJ)": 7.97}}, {"state": "the adsorbed complex", "is": "a minimum off the path, the lowest that was found with the gas whole, which may lie at another site", "energy_eV": -1.49, "lengths_Å": {"O87–H86": 3.73, "F85–H86": 0.98, "O87–H88": 0.96, "H86–O73": 1.48, "O87–H74": 1.64}, "stiff_vibrations_per_cm": [1629, 2158, 2876, 3165, 3490, 3856], "bonded_neighbours_Å": {"O73": "H74 0.99, Si49 1.68", "H74": "O73 0.99", "F85": "H86 0.98", "H86": "F85 0.98", "O87": "H88 0.96, H89 0.98", "H88": "O87 0.96"}, "loewdin_charges_e": {"O73": -0.72, "H74": 0.41, "F85": -0.49, "H86": 0.46, "O87": -0.69, "H88": 0.43, "mean of all atoms": 0.04}, "gap_eV": {"r²SCAN+rVV10": 1.54, "HSE06-D3(BJ)": 1.99}, "dipole_e_Å": 0.01}, {"state": "the path's start", "is": "a minimum", "energy_eV": -0.99, "lengths_Å": {"Si49–F85": 2.74, "O87–H86": 1.44, "O73–H88": 1.91, "F85–H86": 1.0, "O87–H88": 0.97, "Si49–O73": 1.7}}, {"state": "saddle 1", "is": "a saddle", "energy_eV": -0.77, "lengths_Å": {"Si49–F85": 2.01, "O87–H86": 1.11, "O73–H88": 1.73, "F85–H86": 1.27, "O87–H88": 1.0, "Si49–O73": 1.73}, "angles_deg": {"H86–F85–Si49": 106, "O73–Si49–F85": 80, "F85–H86–O87": 161, "H88–O87–H86": 93, "O87–H88–O73": 140, "Si49–O73–H88": 112}, "imaginary_wavenumber_per_cm": 221, "stiff_vibrations_per_cm": [1364, 1505, 1676, 1876, 2060, 2980, 3265, 3776], "bonded_neighbours_Å": {"Si49": "O73 1.73, F85 2.01, Si48 2.36, Si41 2.37, Si52 2.51", "O73": "H74 0.96, Si49 1.73", "F85": "Si49 2.01", "H86": "O87 1.11", "O87": "H88 1.00, H89 1.01, H86 1.11", "H88": "O87 1.00"}, "loewdin_charges_e": {"Si49": 0.72, "O73": -0.74, "F85": -0.51, "H86": 0.42, "O87": -0.56, "H88": 0.42, "mean of all atoms": 0.04}, "gap_eV": {"r²SCAN+rVV10": 1.53, "HSE06-D3(BJ)": 1.98}, "dipole_e_Å": 0.48}, {"state": "intermediate 1", "is": "a minimum", "energy_eV": -0.9, "lengths_Å": {"Si49–F85": 1.71, "O87–H86": 0.97, "O73–H88": 1.08, "F85–H86": 2.23, "O87–H88": 1.39, "Si49–O73": 1.87}}, {"state": "saddle 2", "is": "a saddle", "energy_eV": -0.89, "lengths_Å": {"Si49–F85": 1.69, "O87–H86": 0.97, "O73–H88": 1.05, "F85–H86": 2.38, "O87–H88": 1.45, "Si49–O73": 1.93}, "angles_deg": {"H86–F85–Si49": 115, "O73–Si49–F85": 79, "F85–H86–O87": 110, "H88–O87–H86": 104, "O87–H88–O73": 172, "Si49–O73–H88": 112}, "imaginary_wavenumber_per_cm": 40, "stiff_vibrations_per_cm": [1630, 1669, 2077, 2268, 3360, 3774, 3791], "bonded_neighbours_Å": {"Si49": "F85 1.69, O73 1.93, Si41 2.36, Si48 2.40, Si52 2.53", "O73": "H74 0.96, H88 1.05, Si49 1.93", "F85": "Si49 1.69", "H86": "O87 0.97", "O87": "H86 0.97, H89 0.99", "H88": "O73 1.05"}, "loewdin_charges_e": {"Si49": 0.78, "O73": -0.62, "F85": -0.53, "H86": 0.43, "O87": -0.65, "H88": 0.39, "mean of all atoms": 0.04}, "gap_eV": {"r²SCAN+rVV10": 1.51, "HSE06-D3(BJ)": 1.96}, "dipole_e_Å": 0.34}, {"state": "the path's end", "is": "a minimum", "energy_eV": -1.19, "lengths_Å": {"Si49–F85": 1.63, "O87–H86": 0.96, "O73–H88": 0.98, "F85–H86": 2.22, "O87–H88": 1.79, "Si49–O73": 3.14}, "stiff_vibrations_per_cm": [1646, 1671, 2193, 3405, 3625, 3839, 3843], "bonded_neighbours_Å": {"Si49": "F85 1.63, Si48 2.35, Si41 2.37, Si52 2.41", "O73": "H74 0.96, H88 0.98", "F85": "Si49 1.63", "H86": "O87 0.96", "O87": "H86 0.96, H89 0.97", "H88": "O73 0.98"}, "loewdin_charges_e": {"Si49": 0.68, "O73": -0.73, "F85": -0.48, "H86": 0.42, "O87": -0.7, "H88": 0.4, "mean of all atoms": 0.04}, "gap_eV": {"r²SCAN+rVV10": 1.56, "HSE06-D3(BJ)": 2.0}, "dipole_e_Å": 0.0}, {"state": "the surface after the step", "is": "a minimum", "lengths_Å": {"Si49–F85": 1.62}, "stiff_vibrations_per_cm": [2157], "bonded_neighbours_Å": {"Si49": "F85 1.62, Si48 2.36, Si41 2.36, Si52 2.41", "F85": "Si49 1.62"}, "loewdin_charges_e": {"Si49": 0.69, "F85": -0.48, "mean of all atoms": 0.04}, "gap_eV": {"r²SCAN+rVV10": 1.54, "HSE06-D3(BJ)": 1.99}, "band_edges_from_the_vacuum_eV": {"r²SCAN+rVV10": {"highest_filled": -5.17, "lowest_empty": -3.63}, "HSE06-D3(BJ)": {"highest_filled": -5.47, "lowest_empty": -3.48}}, "dipole_e_Å": 0.06}, {"state": "the first leaving gas", "is": "a molecule of H₂O", "lengths_Å": {"O73–H88": 0.96}, "stiff_vibrations_per_cm": [1643, 3809, 3912], "bonded_neighbours_Å": {"O73": "H88 0.96, H74 0.96", "H88": "O73 0.96"}, "loewdin_charges_e": {"O73": -0.73, "H88": 0.43, "mean of all atoms": 0.04}, "homo_lumo_gap_eV": {"r²SCAN+rVV10": 7.22, "HSE06-D3(BJ)": 7.97}}, {"state": "the second leaving gas", "is": "a molecule of H₂O", "lengths_Å": {"O87–H86": 0.96}, "stiff_vibrations_per_cm": [1642, 3810, 3912], "bonded_neighbours_Å": {"H86": "O87 0.96", "O87": "H86 0.96, H89 0.96"}, "loewdin_charges_e": {"H86": 0.43, "O87": -0.73, "mean of all atoms": 0.04}, "homo_lumo_gap_eV": {"r²SCAN+rVV10": 7.22, "HSE06-D3(BJ)": 7.97}}]}, "structures": {"about": "Positions in Å of the reacting groups and the atoms that hold them, with the vacuum along +z. The minima and saddles are r²SCAN+rVV10's. The slab is periodic in its plane, so two bonded atoms may be printed a cell apart.", "the path's start": "Si41 4.14 6.70 13.78; Si48 1.44 4.00 13.74; Si49 3.28 4.84 14.97; Si52 4.99 3.16 14.88; O73 3.02 4.98 16.65; H74 3.57 4.35 17.12; F85 1.50 6.87 15.45; H86 2.04 7.31 16.17; O87 2.91 7.66 17.26; H88 3.10 6.72 17.44; H89 3.77 8.03 16.99", "saddle 1": "Si41 4.16 6.69 13.71; Si48 1.43 4.00 13.75; Si49 3.11 5.03 15.04; Si52 4.88 3.26 14.89; O73 3.16 4.99 16.77; H74 3.79 4.32 17.06; F85 1.82 6.51 15.46; H86 2.38 7.23 16.35; O87 3.01 7.52 17.22; H88 3.22 6.57 17.45; H89 3.89 7.90 16.91", "saddle 2": "Si41 4.15 6.73 13.77; Si48 1.47 3.99 13.72; Si49 3.11 5.08 15.10; Si52 4.86 3.26 14.92; O73 3.77 5.23 16.90; H74 4.67 4.91 17.05; F85 1.86 5.94 15.83; H86 2.56 7.80 17.14; O87 3.35 7.57 17.66; H88 3.61 6.18 17.30; H89 4.11 8.03 17.24", "the path's end": "Si41 4.15 6.74 13.80; Si48 1.43 3.99 13.70; Si49 3.22 4.88 14.93; Si52 4.94 3.19 14.98; O73 5.39 5.38 17.15; H74 6.24 5.48 17.58; F85 2.65 5.24 16.41; H86 2.93 7.04 17.69; O87 3.71 7.29 18.19; H88 4.78 5.96 17.65; H89 4.22 7.88 17.60"}, "notes_on_the_results": {"doubts": ["The path's start lies 0.50 eV above the adsorbed complex. No path up to it was converged, so a higher saddle may lie there."]}, "run_times": ["search for the step's paths with the learned potential PET-MAD and D3(BJ) (89 atoms): 2,372 s on 16 vCPUs (Intel Xeon).", "starts for a second search with the learned potential PET-MAD and D3(BJ) (89 atoms): 270 s on 8 vCPUs (AMD EPYC).", "searches for saddles and their ends with a learned potential, and not DFT (89 atoms): 112 s on one shared H100.", "single points on a second search's paths with the learned potential PET-MAD and D3(BJ) (89 atoms): 166 s on 4 vCPUs (AMD EPYC).", "r²SCAN+rVV10 relaxation, with the learned potential PET-MAD choosing the steps, 9 runs (83 to 89 atoms): 46 to 167 s each on 16 vCPUs (AMD EPYC, Intel Xeon).", "r²SCAN+rVV10 single point, with a search for lower electronic states, 14 runs (83 to 89 atoms): 63 to 154 s each on 16 vCPUs (AMD EPYC, Intel Xeon).", "r²SCAN+rVV10 relaxation of a molecule in the DFT code, with the learned potential PET-MAD choosing the steps, 4 runs (2 to 3 atoms): 11 to 30 s each on 8 vCPUs (AMD EPYC, Intel Xeon).", "r²SCAN+rVV10 single point of a molecule in the DFT code, with a search for lower electronic states, 4 runs (2 to 3 atoms): 12 to 46 s each on 8 vCPUs (AMD EPYC, Intel Xeon).", "r²SCAN+rVV10 search for saddles and their ends in the DFT code, with the learned potential PET-MAD choosing the steps (89 atoms): 2,240 s on 16 vCPUs (AMD EPYC).", "search for the lowest product with the learned potential PET-MAD and D3(BJ), 2 runs (86 to 89 atoms): 168 to 442 s each on 16 vCPUs (AMD EPYC).", "first guesses at the step's saddles with the learned potential PET-MAD and D3(BJ) (86 atoms): 156 s on 16 vCPUs (Intel Xeon).", "relaxations with a learned potential, and not DFT (83 atoms): 12 s on one shared H100.", "checks of the proposed structures with the learned potential PET-MAD and D3(BJ) (86 atoms): 21 s on 8 vCPUs (AMD EPYC).", "rev-vdW-DF2 single point of a molecule in the DFT code, with a search for lower electronic states, 4 runs (2 to 3 atoms): 9 to 29 s each on 8 vCPUs (AMD EPYC, Intel Xeon).", "RPBE single point of a molecule in the DFT code, with a search for lower electronic states, 4 runs (2 to 3 atoms): 6 to 19 s each on 8 vCPUs (AMD EPYC, Intel Xeon).", "HSE06-D3(BJ) single point of a molecule in the DFT code, with a search for lower electronic states, 4 runs (2 to 3 atoms): 12 to 35 s each on 8 vCPUs (AMD EPYC, Intel Xeon).", "ωB97M-V single point of a molecule in the DFT code, with a search for lower electronic states, 4 runs (2 to 3 atoms): 30 to 85 s each on 8 vCPUs (AMD EPYC, Intel Xeon).", "rev-vdW-DF2 single point, with a search for lower electronic states (84 atoms): 63 s on 16 vCPUs (Intel Xeon).", "RPBE single point, with a search for lower electronic states (84 atoms): 55 s on 16 vCPUs (Intel Xeon).", "HSE06-D3(BJ) single point, with a search for lower electronic states (84 atoms): 15 s on one H200.", "ωB97M-V single point, with a search for lower electronic states (84 atoms): 36 s on one H200.", "rev-vdW-DF2 single points on 5 structures in the DFT code, with a search for lower electronic states (89 atoms): 441 s on 16 vCPUs (Intel Xeon).", "RPBE single points on 5 structures in the DFT code, with a search for lower electronic states (89 atoms): 698 s on 16 vCPUs (Intel Xeon).", "HSE06-D3(BJ) single points on 5 structures in the DFT code, with a search for lower electronic states (89 atoms): 86 s on one H200.", "ωB97M-V single points on 5 structures in the DFT code, with a search for lower electronic states (89 atoms): 178 s on one H200.", "r²SCAN+rVV10 force constants by finite differences in the DFT code, 6 runs (83 to 89 atoms): 411 to 1,296 s each on 16 vCPUs (AMD EPYC, Intel Xeon).", "r²SCAN+rVV10 force constants by finite differences in the DFT code, 4 runs (2 to 3 atoms): 25 to 84 s each on 8 vCPUs (AMD EPYC, Intel Xeon).", "search for adsorbed complexes with the learned potential PET-MAD and D3(BJ), 2 runs (89 atoms): 521 to 537 s each on 16 vCPUs (AMD EPYC).", "single points of a molecule or a capped cluster in HSE06-D3(BJ), ωB97M-V, r²SCAN+rVV10, in a triple-zeta basis, in the DFT code, 10 runs (2 to 20 atoms): 3 to 31 s each on 8 vCPUs (AMD EPYC, Intel Xeon).", "CCSD(T) of a molecule or a capped cluster in a triple-zeta basis, with MP2 in a quadruple-zeta one, in the DFT code, 6 runs (2 to 15 atoms): 4 to 136 s each on 8 vCPUs (AMD EPYC, Intel Xeon).", "CCSD(T) of a molecule or a capped cluster in a triple-zeta basis, with MP2 in a quadruple-zeta one, in the DFT code, 4 runs (20 atoms): 77 to 138 s each on 16 vCPUs (AMD EPYC, Intel Xeon)."]}